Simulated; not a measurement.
{"material": "amorphous Sb₄₁Te₃₁Se₂₈", "family": "selector and phase-change alloys", "design": {"base": "Sb", "second": "Te", "second_percent": 31, "third": "Se", "third_percent": 28, "fourth": null, "fourth_percent": 0}, "nominal_atomic_percent": {"Sb": 41.0, "Se": 28.0, "Te": 31.0}, "method": "One cell of this glass, which learned potentials quenched from the melt and DFT then relaxed. One cell's values scatter about the glass's. The melts were cooled under a load, which was chosen to bring six trial glasses near their measured densities. So fast a quench leaves more disorder than a real glass has, and the composition may really crystallise or unmix. VASP then calculated the cells in r²SCAN+rVV10 at one k-point, without spin. A cell counts as relaxed if no force is over 0.15 eV/Å. A learned potential proposes how the ions follow a strain or a field, and directions in which it slides are pinned. That can leave one cell's modulus a fifth too high. The moduli are Voigt's averages, an upper bound. Neighbours are counted within 0.4 Å of the sum of their covalent radii but not across four-membered rings, and their means are over the atoms. The mean bond length averages each kind of bond's median. The formation energy is from the elements' crystals and molecules, whose runs had their own cutoff and k-meshes, with no correction. The electrons' responses are plain r²SCAN's. The spectrum is of independent electrons on a finer mesh, with the empty bands raised by HSE06's shift. Tauc's line is fitted where α is 100,000 to 400,000 per cm. The index is at 1550 nm, from that spectrum alone. The index leaves out the defects' absorption, below the Tauc gap or under 0.25 eV in r²SCAN. A nearly gapless cell's index can be a fifth from the others'.", "check_against_measurements": {"summary": "Against measurements on chalcogenide films and glasses, this method's mean error, and its root-mean-square error in a change, were: density 3% low and 4% (32 cases, and 1 with no value); Young's modulus 14% low and 20% (32 cases); index 7% high and 11% (18 cases); dielectric constant κ 4% high and 24% (8 cases, and 2 with no value); Tauc gap 22% low and 29% (27 cases). Over amorphous materials of all sorts, they were 1% high and 2% for 50 bond lengths, and 1% high and 13% for 53 coordination numbers. Between like materials the Tauc gap did no better than predicting no change. There were too few cases to judge dielectric constant κ. No formation energy or thermal conductivity was compared.", "properties": {"density": {"bar": "met", "least_change_taken_as_resolved": "10%"}, "Young's modulus": {"bar": "missed, with an error in a change of 20%, against a bar of 13% and 44% for predicting no change", "least_change_taken_as_resolved": "22%"}, "refractive index": {"bar": "missed, with an error in a change of 11%, against a bar of 3.5% and 22% for predicting no change", "least_change_taken_as_resolved": "13%"}, "mean bond length": {"bar": "missed, with an error in a change of 2.7% among films, against a bar of 2% and 22% for predicting no change", "least_change_taken_as_resolved": "4%"}, "mean coordination number": {"bar": "missed, with an error in a change of 13% (15% among films), against a bar of 10% and 69% for predicting no change", "least_change_taken_as_resolved": "17%"}}, "failed": {"Tauc gap, between like materials": "an error in a change of 29%, against a bar of 9% and 24% for predicting no change"}}, "atoms_in_the_cell": {"Sb": 42, "Se": 29, "Te": 32}, "density_g_per_cm3": 5.601, "youngs_modulus_gpa": 21.54, "mean_coordination": 2.718, "mean_bond_length_angstrom": 2.813, "formation_energy_ev_per_atom": -0.095, "static_dielectric_constant": 47.276, "refractive_index": 4.408, "tauc_gap_ev": 0.874, "bulk_modulus_gpa": 18.952, "shear_modulus_gpa": 8.218, "electronic_dielectric_constant": 16.408, "hse06_gap_between_levels_at_gamma_ev": 1.111, "failures": [], "structure_from_the_learned_potential": {"cubic_cell_side_angstrom": 14.893, "positions_angstrom": {"Sb": [[12.05, 14.318, 5.359], [8.731, 5.266, 9.78], [0.499, 1.443, 5.682], [3.298, 4.012, 1.505], [3.231, 0.682, 14.024], [7.682, 10.446, 2.314], [3.514, 14.327, 6.83], [6.01, 11.746, 9.554], [2.018, 11.88, 13.761], [13.143, 0.752, 12.864], [14.545, 7.673, 10.141], [10.886, 11.48, 14.532], [7.374, 3.692, 2.588], [8.84, 11.887, 5.926], [7.221, 1.691, 8.6], [4.806, 10.705, 5.516], [1.694, 4.621, 12.633], [11.889, 0.657, 1.006], [10.311, 8.393, 4.47], [3.059, 6.9, 6.538], [7.267, 2.054, 13.039], [12.003, 9.945, 8.129], [2.1, 1.273, 10.154], [6.671, 8.008, 12.536], [14.089, 4.855, 0.829], [0.403, 7.745, 4.158], [2.31, 11.091, 2.689], [14.648, 0.94, 1.982], [8.969, 7.332, 0.681], [9.927, 5.315, 12.491], [4.526, 3.51, 5.421], [10.125, 13.619, 9.14], [12.726, 5.888, 7.092], [13.811, 11.613, 11.344], [6.807, 13.75, 0.446], [8.624, 5.387, 6.294], [6.187, 14.221, 3.953], [3.574, 8.131, 11.022], [13.059, 0.864, 9.903], [0.202, 8.585, 0.406], [1.8, 10.94, 8.546], [11.582, 3.947, 3.426]], "Se": [[8.899, 5.662, 3.601], [1.415, 6.711, 1.98], [1.854, 5.02, 5.045], [3.661, 2.418, 12.079], [5.118, 13.931, 13.252], [14.395, 11.18, 13.963], [10.202, 9.473, 1.746], [6.288, 13.339, 6.406], [14.651, 8.658, 7.686], [12.541, 5.832, 9.643], [1.526, 9.823, 11.141], [1.965, 13.241, 1.114], [8.517, 0.765, 0.133], [14.513, 14.19, 4.083], [12.957, 1.388, 6.771], [7.689, 9.453, 4.826], [1.015, 14.735, 7.685], [5.315, 5.733, 6.809], [8.267, 11.81, 14.265], [5.198, 5.133, 3.02], [2.427, 11.833, 5.789], [0.585, 2.92, 14.565], [10.25, 7.413, 7.034], [6.79, 3.609, 10.35], [6.588, 8.125, 1.029], [14.216, 3.182, 3.316], [9.244, 8.211, 13.03], [9.56, 14.526, 6.772], [5.163, 11.836, 3.107]], "Te": [[11.596, 10.797, 5.239], [3.715, 8.422, 4.128], [7.239, 2.376, 5.121], [14.746, 3.144, 10.144], [10.847, 3.653, 6.547], [4.387, 2.054, 8.097], [7.467, 14.394, 10.44], [3.298, 0.744, 4.189], [5.738, 10.705, 12.181], [2.354, 5.91, 9.844], [3.499, 13.082, 9.816], [12.227, 9.316, 11.132], [0.6, 4.087, 7.308], [14.358, 6.509, 13.237], [9.231, 10.933, 8.931], [8.864, 13.09, 3.224], [7.484, 4.826, 13.826], [14.494, 10.253, 2.982], [3.751, 5.772, 14.216], [4.239, 9.346, 8.458], [5.177, 1.998, 0.817], [13.101, 12.529, 8.284], [12.206, 12.792, 1.695], [0.72, 14.413, 12.067], [11.35, 3.872, 0.522], [11.538, 13.31, 12.287], [7.112, 7.606, 9.774], [10.572, 2.384, 9.584], [10.561, 1.216, 3.498], [12.697, 6.888, 3.308], [10.131, 2.293, 12.356], [2.923, 9.472, 0.202]]}}, "structure_relaxed_by_dft": {"cubic_cell_side_angstrom": 15.045, "positions_angstrom": {"Sb": [[12.305, 14.379, 5.761], [8.702, 5.32, 9.882], [0.466, 1.563, 5.816], [3.025, 3.997, 1.58], [3.205, 0.787, 14.228], [7.714, 10.542, 2.312], [3.61, 14.703, 6.713], [6.067, 11.733, 9.641], [2.189, 11.978, 13.951], [13.399, 0.555, 13.141], [14.479, 7.68, 10.146], [10.891, 11.617, 14.692], [7.283, 3.889, 2.78], [8.94, 12.046, 6.128], [7.048, 1.677, 8.795], [4.842, 10.878, 5.496], [1.602, 4.454, 12.738], [11.999, 0.606, 1.165], [10.305, 8.553, 4.559], [2.906, 7.28, 6.511], [7.355, 2.067, 13.124], [12.132, 10.115, 8.048], [2.267, 1.215, 10.28], [6.632, 8.121, 12.678], [14.298, 5.0, 0.978], [0.033, 7.751, 3.878], [2.174, 11.253, 2.635], [14.747, 0.942, 2.215], [9.158, 7.439, 0.627], [9.945, 5.419, 12.573], [4.432, 3.945, 5.467], [10.127, 13.72, 9.392], [12.607, 6.069, 7.087], [14.176, 11.458, 11.583], [6.855, 14.091, 0.552], [8.581, 5.356, 6.228], [6.485, 14.191, 4.061], [3.173, 8.273, 11.829], [13.421, 0.756, 10.215], [1.582, 8.069, 14.387], [2.066, 11.272, 8.405], [11.564, 3.877, 3.347]], "Se": [[8.933, 5.805, 3.602], [1.484, 6.59, 2.079], [1.874, 5.167, 5.109], [3.785, 2.395, 12.201], [5.188, 14.093, 13.572], [14.893, 10.693, 14.017], [10.23, 9.622, 1.816], [6.461, 13.35, 6.547], [14.479, 8.666, 7.692], [12.601, 5.768, 9.638], [1.45, 10.029, 10.833], [1.678, 13.382, 1.023], [8.617, 0.897, 0.103], [14.659, 14.298, 4.255], [13.08, 1.464, 7.051], [7.832, 9.468, 4.882], [1.169, 14.912, 7.72], [5.128, 6.09, 6.963], [8.269, 12.026, 14.631], [5.123, 5.293, 3.181], [2.571, 12.188, 5.723], [1.013, 2.817, 15.033], [10.343, 7.565, 7.137], [6.744, 3.681, 10.48], [6.76, 8.082, 1.003], [14.236, 3.211, 3.482], [9.238, 8.294, 13.115], [9.674, 14.595, 6.956], [5.203, 12.137, 3.057]], "Te": [[11.828, 10.878, 5.23], [3.625, 8.655, 4.079], [7.276, 2.706, 5.382], [0.007, 3.102, 10.281], [10.869, 3.776, 6.56], [4.297, 2.23, 8.232], [7.435, 14.527, 10.602], [3.215, 1.097, 4.22], [5.803, 10.834, 12.308], [2.41, 6.058, 10.312], [3.633, 13.268, 9.786], [12.319, 9.373, 11.214], [0.876, 4.156, 7.366], [14.344, 6.222, 13.307], [9.228, 11.029, 8.999], [9.046, 13.076, 3.274], [7.584, 4.807, 14.022], [14.661, 10.107, 2.396], [3.629, 5.845, 14.425], [4.305, 9.525, 8.365], [5.16, 2.181, 0.746], [13.209, 12.755, 8.287], [12.363, 12.838, 1.655], [0.778, 14.421, 12.226], [11.666, 3.776, 0.457], [11.79, 13.332, 12.477], [7.193, 7.659, 9.928], [10.854, 2.07, 9.754], [10.65, 1.144, 3.632], [12.663, 6.838, 2.661], [10.241, 2.387, 12.43], [3.681, 9.979, 0.41]]}}, "run_times": ["melt and quench on a learned NEP in LAMMPS, and an anneal on PET-MAD-S 1.6, 6 runs (97 to 103 atoms): 877 to 1,385 s each on 4 vCPUs (AMD EPYC).", "r²SCAN+rVV10 relaxation in VASP, 6 runs (97 to 103 atoms): 539 to 1,399 s each on 16 vCPUs (AMD EPYC, Intel Xeon).", "r²SCAN response to a field in VASP, with no result: 105 s on 16 vCPUs (AMD EPYC).", "r²SCAN+rVV10 elastic constants in VASP, 6 runs (97 to 103 atoms): 888 to 1,468 s each on 16 vCPUs (AMD EPYC, Intel Xeon).", "HSE06 levels in VASP, 4 runs (97 to 103 atoms): 158 to 330 s each on 16 vCPUs (AMD EPYC, Intel Xeon).", "r²SCAN optical spectrum in VASP, 4 runs (97 to 103 atoms): 359 to 871 s each on 16 vCPUs (AMD EPYC, Intel Xeon).", "r²SCAN response to a field in VASP, 3 runs (97 to 103 atoms): 1,513 to 6,926 s each on 16 vCPUs (AMD EPYC, Intel Xeon).", "r²SCAN+rVV10 force constants in VASP, 3 runs (97 to 103 atoms): 563 to 1,075 s each on 16 vCPUs (AMD EPYC, Intel Xeon)."]}